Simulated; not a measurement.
{"material": "amorphous Dy₀.₈Hf₀.₂O₁.₆ on 4H-SiC", "family": "amorphous insulators on GaN and silicon carbide", "design": {"channel": "4H-SiC", "host": "Dy", "guest": "Hf", "share": 0.2, "nitrogen": 0}, "what": "one cell of amorphous Dy₀.₈Hf₀.₂O₁.₆", "formula": "Dy32Hf8O64", "method": "Quenched from the melt with the learned potential PET-MAD, which also gave the vibrations, and relaxed with its cell in r²SCAN (our DFT code). The gap with vibrations is from one snapshot, so its difference from the gap at rest is noisy. A gap is at Γ. It passes over one filled level for every 20 anions, and up to as many empty ones that are spread over fewer than ten atoms. The optical permittivity is from r²SCAN in VASP.", "check_against_measurements": {"summary": "Barriers for holes were compared with 18 photoemission values from three groups, mostly of simple oxides on GaN. A change of insulator within one group's values was 0.63 eV off, against 1.03 eV for predicting no change, but among the metal oxides alone it was hardly better than predicting no change. Barriers for electrons failed the same check (1.6 eV off, no better than no change), and oxynitrides, the interface's own dipole and the other properties are unchecked.", "properties": {"barrier for holes": {"bar": "missed, with an error in a change of 0.63 eV, where 0.5 was allowed and predicting no change gives 1.03", "least_change_taken_as_resolved": "0.65 eV"}}, "failed": {"barrier for electrons": "an error in a change of 1.63 eV, against a bar of 0.50 and 1.60 for predicting no change"}}, "known_limit": "Against 12 measured cases on GaN and SiC, ten of this method's conduction edges were within about 0.8 eV, as often high as low. MgO's was about 3 eV too low, and that of an oxide of Al and Ti 1.5 eV too high. So a change in the barrier for electrons between insulators was no better than predicting none. Where our DFT code holds a lanthanide's 4f shell in the core, it uses pslibrary's PAW files with an added f projector. That projector was set by agreement with VASP, so a repeat in VASP isn't wholly independent.", "caveats": ["The learned potential treated Dy as Y. DFT has Dy with its 4f shell in the core, so the edges leave out any 4f levels.", "By our own rule, a cell is partly crystallised if its cations' strongest Bragg peak is over half a perfect crystal's. Glassy ones have 0.15 to 0.4 of it, and some lie between.", "The hybrid's gaps of these glasses can miss those of real films by about 2 eV either way. Silica's is 9.9 eV against a measured 8.9 (Afanas'ev and Stesmans, 2000), and MgO's barriers on GaN are 2.3 eV for holes and 0.1 for electrons, against a measured 1.2 and 2.8 (Supardan and colleagues, 2019)."], "quench_ps": 13.8, "partly_crystallised": true, "density_g_cm3": 8.456, "optical_permittivity_zz": 3.914, "gap_ev": {"r2scan": 3.952, "hse06": 4.969, "dielectric_dependent_pbe0": 5.755, "dielectric_dependent_pbe0_with_vibrations": 5.488}, "cations": {"Dy": {"anions_around": 6.375, "median_bond_angstrom": 2.29}, "Hf": {"anions_around": 6.375, "median_bond_angstrom": 2.113}}, "largest_force_left_ev_angstrom": 0.048, "structure_from_learned_potential": {"lattice_angstrom": [[11.525, 0.0, 0.0], [0.0, 11.525, 0.0], [0.0, 0.0, 11.525]], "sites_fractional": [["O", 0.9316, 0.6821, 0.3871], ["Dy", 0.5161, 0.2652, 0.1092], ["Dy", 0.3038, 0.8567, 0.6322], ["Dy", 0.1659, 0.584, 0.6102], ["O", 0.229, 0.7501, 0.489], ["O", 0.4262, 0.337, 0.5506], ["O", 0.9367, 0.9224, 0.9392], ["Dy", 0.8474, 0.9991, 0.089], ["Dy", 0.5273, 0.6634, 0.1931], ["Hf", 0.3226, 0.6979, 0.9035], ["O", 0.0009, 0.2322, 0.5995], ["O", 0.3921, 0.5339, 0.8916], ["Dy", 0.5745, 0.9234, 0.9991], ["Dy", 0.1965, 0.6145, 0.3116], ["O", 0.6792, 0.3366, 0.9666], ["O", 0.3791, 0.559, 0.2761], ["O", 0.7345, 0.8491, 0.1128], ["O", 0.0259, 0.4531, 0.6063], ["Dy", 0.0601, 0.7852, 0.8154], ["O", 0.8395, 0.2263, 0.4151], ["Dy", 0.5989, 0.1968, 0.8561], ["Dy", 0.8887, 0.8048, 0.5502], ["O", 0.7736, 0.3949, 0.6133], ["O", 0.4862, 0.8383, 0.6544], ["O", 0.2309, 0.0138, 0.5386], ["Hf", 0.8271, 0.215, 0.5966], ["O", 0.0176, 0.9322, 0.4749], ["Hf", 0.5972, 0.3652, 0.5846], ["O", 0.7256, 0.9028, 0.6504], ["Dy", 0.6454, 0.7458, 0.7004], ["O", 0.0104, 0.6843, 0.6578], ["O", 0.9491, 0.3896, 0.8279], ["Dy", 0.871, 0.0259, 0.3808], ["O", 0.9568, 0.428, 0.3507], ["O", 0.7043, 0.8553, 0.8616], ["O", 0.1875, 0.7847, 0.236], ["O", 0.5293, 0.4594, 0.111], ["Dy", 0.5081, 0.0163, 0.2859], ["O", 0.7719, 0.6482, 0.5854], ["O", 0.6209, 0.4178, 0.4187], ["O", 0.8626, 0.0523, 0.5683], ["Hf", 0.0839, 0.3261, 0.7348], ["Dy", 0.8594, 0.2693, 0.9424], ["O", 0.506, 0.223, 0.3001], ["Hf", 0.3357, 0.1572, 0.5322], ["O", 0.9612, 0.1616, 0.0658], ["Dy", 0.9288, 0.2919, 0.2277], ["O", 0.063, 0.1865, 0.3046], ["O", 0.9497, 0.9038, 0.7142], ["Dy", 0.5795, 0.4947, 0.9094], ["O", 0.4653, 0.0424, 0.4778], ["O", 0.7763, 0.8603, 0.3965], ["Dy", 0.3047, 0.8711, 0.1216], ["O", 0.1807, 0.9643, 0.7828], ["O", 0.7009, 0.0787, 0.288], ["O", 0.5275, 0.0235, 0.8406], ["O", 0.7057, 0.6014, 0.8144], ["O", 0.9412, 0.6462, 0.8797], ["O", 0.3851, 0.8625, 0.9337], ["Dy", 0.8158, 0.531, 0.4327], ["O", 0.3052, 0.0023, 0.2733], ["O", 0.7196, 0.1373, 0.7241], ["O", 0.1595, 0.5145, 0.1543], ["O", 0.2723, 0.2409, 0.39], ["O", 0.9073, 0.4095, 0.073], ["Dy", 0.881, 0.5429, 0.7212], ["Dy", 0.1713, 0.9007, 0.38], ["Dy", 0.0966, 0.331, 0.4548], ["Dy", 0.0247, 0.5612, 0.0327], ["O", 0.213, 0.2542, 0.6194], ["O", 0.7314, 0.3165, 0.2105], ["Dy", 0.3526, 0.3321, 0.7588], ["Hf", 0.6714, 0.2409, 0.3527], ["O", 0.4261, 0.25, 0.9264], ["Dy", 0.0562, 0.0445, 0.6312], ["O", 0.337, 0.3141, 0.1685], ["Dy", 0.344, 0.0659, 0.8784], ["O", 0.9372, 0.9146, 0.234], ["O", 0.9411, 0.1343, 0.8001], ["O", 0.4902, 0.851, 0.1877], ["Dy", 0.228, 0.1634, 0.2118], ["Hf", 0.8396, 0.766, 0.264], ["O", 0.2452, 0.7162, 0.7422], ["Dy", 0.7906, 0.7258, 0.9661], ["O", 0.2046, 0.4522, 0.7521], ["O", 0.5065, 0.0734, 0.0932], ["O", 0.5497, 0.3731, 0.7541], ["O", 0.4107, 0.1444, 0.6962], ["O", 0.2282, 0.0435, 0.0422], ["O", 0.3751, 0.678, 0.0738], ["Dy", 0.3936, 0.3874, 0.3642], ["O", 0.6419, 0.2083, 0.534], ["O", 0.8865, 0.6493, 0.1224], ["O", 0.2192, 0.4806, 0.448], ["Dy", 0.7427, 0.4937, 0.1381], ["Dy", 0.0761, 0.0734, 0.9275], ["Dy", 0.5689, 0.0189, 0.6351], ["O", 0.7426, 0.0858, 0.9496], ["O", 0.1647, 0.702, 0.9644], ["O", 0.1809, 0.2202, 0.8478], ["Hf", 0.8147, 0.9898, 0.7912], ["O", 0.6454, 0.6298, 0.0387], ["O", 0.7135, 0.6188, 0.2844], ["Dy", 0.3337, 0.4859, 0.0875]]}, "structure_after_r2scan": {"lattice_angstrom": [[11.543, -0.273, 0.044], [-0.273, 11.082, -0.469], [0.044, -0.469, 11.774]], "sites_fractional": [["O", 0.8675, 0.7453, 0.3822], ["Dy", 0.5217, 0.2519, 0.0984], ["Dy", 0.3622, 0.8634, 0.6758], ["Dy", 0.1825, 0.5937, 0.6144], ["O", 0.2653, 0.7457, 0.5265], ["O", 0.4577, 0.3288, 0.5083], ["O", 0.9184, 0.9314, 0.9373], ["Dy", 0.8273, 0.0352, 0.0926], ["Dy", 0.4895, 0.648, 0.1899], ["Hf", 0.2949, 0.6564, 0.9088], ["O", 0.0203, 0.2145, 0.6097], ["O", 0.3793, 0.4964, 0.9149], ["Dy", 0.546, 0.8785, 0.9945], ["Dy", 0.1573, 0.5734, 0.3017], ["O", 0.6549, 0.3297, 0.9597], ["O", 0.3439, 0.532, 0.2637], ["O", 0.7067, 0.8773, 0.1034], ["O", 0.0324, 0.4485, 0.6224], ["Dy", 0.0696, 0.8008, 0.8179], ["O", 0.8771, 0.2596, 0.4529], ["Dy", 0.5806, 0.1445, 0.8301], ["Dy", 0.9207, 0.8193, 0.5556], ["O", 0.7653, 0.3431, 0.6977], ["O", 0.5289, 0.8195, 0.6088], ["O", 0.2852, 0.0033, 0.5822], ["Hf", 0.8374, 0.1911, 0.6114], ["O", 0.0639, 0.9558, 0.4788], ["Hf", 0.6035, 0.3481, 0.6072], ["O", 0.7644, 0.8641, 0.6482], ["Dy", 0.6555, 0.716, 0.6895], ["O", 0.027, 0.6956, 0.655], ["O", 0.9742, 0.4201, 0.8523], ["Dy", 0.9375, 0.0624, 0.3663], ["O", 0.9892, 0.475, 0.3559], ["O", 0.6846, 0.8495, 0.8499], ["O", 0.1737, 0.7601, 0.2722], ["O", 0.5185, 0.4551, 0.1109], ["Dy", 0.5083, 0.0031, 0.2742], ["O", 0.7962, 0.6288, 0.5848], ["O", 0.6742, 0.4204, 0.469], ["O", 0.841, 0.0256, 0.5186], ["Hf", 0.0909, 0.3392, 0.7473], ["Dy", 0.8377, 0.2836, 0.9181], ["O", 0.5718, 0.2038, 0.2711], ["Hf", 0.3737, 0.1636, 0.5395], ["O", 0.9477, 0.1926, 0.0454], ["Dy", 0.9453, 0.3288, 0.2023], ["O", 0.0599, 0.2054, 0.2965], ["O", 0.9748, 0.9311, 0.7174], ["Dy", 0.5737, 0.4946, 0.9055], ["O", 0.4754, 0.0375, 0.4585], ["O", 0.6648, 0.9121, 0.3456], ["Dy", 0.2658, 0.8349, 0.129], ["O", 0.1889, 0.979, 0.8106], ["O", 0.8162, 0.1632, 0.2486], ["O", 0.4682, 0.9852, 0.8186], ["O", 0.7186, 0.5945, 0.8225], ["O", 0.9366, 0.6673, 0.8731], ["O", 0.3632, 0.8248, 0.949], ["Dy", 0.8082, 0.5556, 0.4044], ["O", 0.3066, 0.9806, 0.2738], ["O", 0.7122, 0.0866, 0.7039], ["O", 0.1184, 0.4665, 0.135], ["O", 0.2727, 0.2097, 0.408], ["O", 0.8725, 0.4219, 0.0602], ["Dy", 0.8866, 0.5426, 0.7213], ["Dy", 0.2276, 0.8843, 0.4192], ["Dy", 0.0687, 0.3329, 0.4633], ["Dy", 0.9995, 0.5624, 0.0127], ["O", 0.2426, 0.2396, 0.6493], ["O", 0.7714, 0.4009, 0.2652], ["Dy", 0.3573, 0.3385, 0.7808], ["Hf", 0.7141, 0.2635, 0.3637], ["O", 0.4221, 0.2354, 0.9242], ["Dy", 0.116, 0.0554, 0.6497], ["O", 0.3435, 0.2811, 0.1818], ["Dy", 0.3316, 0.051, 0.9311], ["O", 0.9035, 0.9305, 0.226], ["O", 0.9245, 0.151, 0.7928], ["O", 0.4599, 0.8342, 0.1697], ["Dy", 0.2224, 0.1379, 0.2277], ["Hf", 0.7759, 0.8019, 0.2529], ["O", 0.2541, 0.7222, 0.7581], ["Dy", 0.7828, 0.74, 0.9597], ["O", 0.2149, 0.474, 0.7623], ["O", 0.4806, 0.0532, 0.0686], ["O", 0.5209, 0.457, 0.725], ["O", 0.4884, 0.2116, 0.6818], ["O", 0.1896, 0.0274, 0.0608], ["O", 0.3246, 0.6429, 0.0823], ["Dy", 0.3664, 0.3791, 0.3662], ["O", 0.6714, 0.1898, 0.5171], ["O", 0.8512, 0.664, 0.1148], ["O", 0.2162, 0.4691, 0.4494], ["Dy", 0.7188, 0.507, 0.1299], ["Dy", 0.0607, 0.092, 0.9303], ["Dy", 0.6429, 0.9727, 0.5336], ["O", 0.7325, 0.0911, 0.9343], ["O", 0.1436, 0.7036, 0.9722], ["O", 0.169, 0.2441, 0.8679], ["Hf", 0.8145, 0.9779, 0.7943], ["O", 0.603, 0.6603, 0.023], ["O", 0.6718, 0.6384, 0.273], ["Dy", 0.3083, 0.4423, 0.0858]]}, "run_times": ["r²SCAN and HSE06 on the channel's crystal in our DFT code (8 atoms): 8 s on 16 vCPUs (Intel Xeon).", "melt, quench and vibrations of the glass with PET-MAD, 6 runs (104 atoms): 1,430 to 1,929 s each on 4 vCPUs (AMD EPYC).", "r²SCAN relaxation of the glass in our DFT code, 6 runs (104 atoms): 166 to 786 s each on 16 vCPUs (AMD EPYC, Intel Xeon).", "levels of the glass in our DFT code, once with HSE06 and twice with dielectric-dependent PBE0, 6 runs (104 atoms): 301 to 602 s each on 16 vCPUs (AMD EPYC, Intel Xeon).", "melt and quench of the insulator on the channel with PET-MAD, 10 runs (271 atoms): 616 to 1,399 s each on 16 vCPUs (AMD EPYC, Intel Xeon).", "r²SCAN relaxation of the stack in our DFT code, 10 runs (367 atoms): 161 to 451 s each on 16 vCPUs (AMD EPYC)."]}